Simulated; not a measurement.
{"formula": "Li3Cr2(PO4)2F2", "space_group": "P-1", "property": "effective masses", "method": {"name": "r²SCAN+U without spin–orbit coupling or phonons, as the bare bands' conductivity masses, averaged over each edge's carriers at 300 K", "program": "The DFT code and BoltzTraP2 26.3.1"}, "notes": ["A carrier's mass is the harmonic mean over directions.", "The distance to the next band is the least at one k-point, among the states within 0.1 eV of the edge.", "A density-of-states mass is that of one band with both spins which would hold as many carriers.", "The moments are held in their order, which a real crystal may have lost at 300 K. Another order, even of nearly the same energy, can halve or double a heavy mass.", "Values are capped at 50 mₑ. A heavier mass is only rough, and the interpolation's noise can make it far too light.", "These masses can depend strongly on the U, and with the same U two codes differed by a quarter in one of our tests. Real carriers in such a crystal may hop as small polarons, which are left out.", "Coordinates of k are in the reciprocal axes of the conventional cell.", "The remaining notes are on the crystal's structure and ground state.", "In our tests on oxides, the gap in r²SCAN with a U missed measured ones by 0.5 eV on average, and was about as often too wide as too narrow.", "r²SCAN+U can choose the wrong magnetic order, or give one to a crystal that really has none."], "caution": "Some of these results are doubtful; see the notes after them.", "values": {"electron_mass_mₑ": 5.4, "electron_masses_by_direction_mₑ": {"at 3° from a": 2.0, "at 16° from [111]": 18, "at 22° from [01−1]": "over 50"}, "electron_density_of_states_mass_mₑ": 5.9, "effective_density_of_conduction_states_at_300_K_per_cm3": 3.6e+20, "conduction_bottom_at": "zone-boundary point k = (0.5, −0.5, 0)", "distance_to_the_next_conduction_band_of_its_spin_eV": 0.11, "distance_to_the_conduction_bottom_of_the_other_spin_eV": 0.78, "hole_mass_mₑ": 9.5, "hole_masses_by_direction_mₑ": {"at 3° from c": 3.9, "at 10° from the normal to the ac plane": 20, "at 4° from the normal to the bc plane": "over 50"}, "hole_density_of_states_mass_mₑ": 7.2, "effective_density_of_valence_states_at_300_K_per_cm3": 4.8e+20, "valence_top_at": "zone-boundary point k = (0, 0.5, −0.5)", "distance_to_the_next_valence_band_of_its_spin_eV": 0.87, "distance_to_the_valence_top_of_the_other_spin_eV": "over 3"}, "structure": {"cell": {"a": 5.2, "b": 5.206, "c": 7.439, "alpha": 105.88, "beta": 107.12, "gamma": 97.45}, "sites": [["Li", "1a", 0, 0, 0], ["Li", "2i", 0.4156, 0.2604, 0.3518], ["Cr", "1c", 0, 0.5, 0], ["Cr", "1g", 0, 0.5, 0.5], ["P", "2i", 0.3644, 0.1752, 0.7386], ["O", "2i", 0.2046, 0.2467, 0.8823], ["O", "2i", 0.2532, 0.879, 0.598], ["O", "2i", 0.3287, 0.8097, 0.1459], ["O", "2i", 0.3502, 0.3733, 0.6153], ["F", "2i", 0.0879, 0.3327, 0.2044]], "relaxed_in": "r²SCAN+U (U = 1 eV on Cr)", "starting_structure": "a calculated one from the Materials Project"}, "ground_state": {"method": "r²SCAN+U", "program": "dft", "energy_above_hull_meV_per_atom": 36, "magnetic_order": "ferromagnetic"}, "notes_on_the_results": {"notes": ["Electrons, whose edge lies at the zone-boundary point k = (0.5, −0.5, 0): 2.04 mₑ at 3° from a, 17.5 at 16° from [111] and 73 at 22° from [01−1], with a harmonic mean of 5.35. Their density-of-states mass, that of one band with both spins which would hold as many carriers as all their valleys do, is 5.95 mₑ. At the edge's own wavevector, the next band of its spin lies 0.36 eV higher. Among the states within 0.1 eV of the edge, that vertical distance falls to about 0.11 eV. The other spin's edge lies about 0.78 eV higher.", "Holes, whose edge lies at the zone-boundary point k = (0, 0.5, −0.5): 3.88 mₑ at 3° from c, 20.4 at 10° from the normal to the ac plane and 110 at 4° from the normal to the bc plane, with a harmonic mean of 9.50. Their density-of-states mass, that of one band with both spins which would hold as many carriers as all their valleys do, is 7.18 mₑ. At the edge's own wavevector, the next band of its spin lies 0.96 eV lower. Among the states within 0.1 eV of the edge, that vertical distance falls to about 0.87 eV. The other spin's edge lies about 3.00 eV lower.", "The gap of these bands, 1.19 eV, is well under HSE06's, 2.66, but HSE06 can overstate the gaps of such compounds, so either may be the nearer."], "on_the_method": {"known_error": "We have no test on magnets or on bands as narrow as its electrons' and holes', whose masses depend strongly on the functional and the U, and whose real carriers often hop as small polarons."}}, "run_times": {"this_property": ["r²SCAN+U single point with band energies, 4 runs (17 atoms, 384 k-points, spin-polarised): from 31 s (bands at 299 k-points) to 65 s (bands at 320 k-points) on 16 vCPUs (Intel Xeon), summing to 3.3 min.", "BoltzTraP2, band interpolation and Boltzmann transport (17 atoms, 3 bands, 429 irreducible k-points): 3 s on 4 vCPUs (Intel Xeon).", "Together these used 52 vCPU-minutes."]}}